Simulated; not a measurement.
{"formula": "C12H11BrN2O", "space_group": "P-1", "property": "spin–orbit splittings at the band edges", "method": {"name": "r²SCAN with spin–orbit coupling", "program": "dft", "known_error": "In our tests on 11 semiconductors with no atom heavier than tellurium, r²SCAN's split-off energies were typically 5% under the measured ones (in Carrier and Wei, arXiv:cond-mat/0403409), while its gaps are usually too narrow, and its spin splittings have had only one test against measurement (Sakano et al., arXiv:1205.3005)."}, "notes": ["The bands, and so the gap, were made self-consistent with spin–orbit coupling, with no atom moved.", "The crystal has an inversion, which with time reversal keeps every level twofold, so no band's spins are split.", "Coordinates of k are in the reciprocal axes of the conventional cell.", "The remaining notes are on the crystal's structure and ground state.", "In a crystal of molecules, the gap in r²SCAN+rVV10 was typically 35 to 45% narrower than by G₀W₀ in our tests."], "values": {"r²SCAN_gap_without_the_coupling_eV": 3.26, "r²SCAN_gap_with_the_coupling_eV": 3.26, "valence_top_at": "near k = (0.5, 0, −0.33)", "conduction_bottom_at": "zone-boundary point k = (−0.5, 0.5, 0.5)", "valence_spin_splitting_meV": 0, "valence_spin_splitting_coefficient_α_eV_Å": 0, "conduction_spin_splitting_meV": 0, "conduction_spin_splitting_coefficient_α_eV_Å": 0}, "structure": {"cell": {"a": 7.043, "b": 7.16, "c": 11.742, "alpha": 96.66, "beta": 108.75, "gamma": 101.04}, "sites": [["C", "2i", 0.0022, 0.4786, 0.2527], ["C", "2i", 0.0344, 0.1501, 0.2053], ["C", "2i", 0.0555, 0.6981, 0.8271], ["C", "2i", 0.14, 0.7379, 0.0478], ["C", "2i", 0.1478, 0.4973, 0.3682], ["C", "2i", 0.1844, 0.1756, 0.3204], ["C", "2i", 0.2412, 0.3493, 0.4034], ["C", "2i", 0.3696, 0.1702, 0.6942], ["C", "2i", 0.4109, 0.7327, 0.9619], ["C", "2i", 0.4791, 0.7867, 0.1775], ["C", "2i", 0.4762, 0.7188, 0.8533], ["C", "2i", 0.4507, 0.2399, 0.9211], ["H", "2i", 0.0095, 0.9852, 0.8594], ["H", "2i", 0.0607, 0.4014, 0.7767], ["H", "2i", 0.2568, 0.0583, 0.3449], ["H", "2i", 0.2375, 0.0511, 0.6824], ["H", "2i", 0.3562, 0.369, 0.4937], ["H", "2i", 0.2903, 0.2345, 0.9077], ["H", "2i", 0.3051, 0.295, 0.6733], ["H", "2i", 0.4078, 0.576, 0.7943], ["H", "2i", 0.3564, 0.2561, 0.1164], ["H", "2i", 0.4248, 0.8233, 0.797], ["H", "2i", 0.4446, 0.136, 0.6293], ["O", "2i", 0.0463, 0.284, 0.9727], ["N", "2i", 0.209, 0.7239, 0.9467], ["N", "2i", 0.2837, 0.7784, 0.1628], ["Br", "2i", 0.2188, 0.7329, 0.4826]], "relaxed_in": "r²SCAN+rVV10", "starting_structure": "a measured one from the Crystallography Open Database"}, "ground_state": {"method": "r²SCAN+rVV10", "program": "dft", "energy_above_hull_meV_per_atom": 235, "magnetic_order": "none"}, "notes_on_the_results": {"notes": ["Without the coupling, neither edge is a threefold level that lies clear of the other bands, so no split-off energy is given.", "The remaining notes are on the crystal's structure and ground state.", "Its volume ends 8% smaller than in the measured structure from which it began. The calculation leaves out thermal and zero-point expansion."]}, "run_times": {"this_property": ["r²SCAN single point, 2 runs (54 atoms): 9 s (24 k-points) and 19 s (84 k-points) on 16 vCPUs (Intel Xeon).", "r²SCAN single point with band energies, 3 runs (54 atoms, 24 k-points): from 12 s (bands at 30 k-points) to 25 s (bands at 111 k-points) on 16 vCPUs (Intel Xeon), summing to 58 s.", "r²SCAN+SOC single point with band energies (54 atoms, 24 k-points, with a search for the band edges over many further k-points): 30 s on 16 vCPUs (Intel Xeon).", "Together these used 31 vCPU-minutes."]}}